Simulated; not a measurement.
{"fragment": "CH3", "formula": "CH3", "covered_by": "Al*, 4 in the cell, or 3.9 a nm²", "face": "IrAl(110)", "about": "Part of a network of reactions for the thermal atomic layer deposition of IrAl on itself. The slab was cut from the crystal at rev-vdW-DF2's lattice (a = 3.006 Å), and is 6.5 Å thick, with its lowest 50% of atoms held and Al and Ir outermost. In rev-vdW-DF2 it had the lowest surface energy, by only 1 to 3%, of 8 endings of 5 low-index faces that aren't polar, each in its smallest cell, at chemical potentials midway between those of the film's equilibria with its two neighbouring solids. In rev-vdW-DF2's tests of this slab with Cl, CO and an adatom, a finer k-mesh than the energies' moved an energy of adsorption by up to 0.04 eV (2.2%), a wider cell (where the site was the same) by 0.02 eV (1.0%), and more held layers by 0.08 eV (4.1%), where the percentages are of those energies' mean size.", "method": "Plane-wave PAW DFT in our DFT code. rev-vdW-DF2 made the structures and vibrations, from starts that learned potentials proposed, and r²SCAN+rVV10, optB88-vdW and RPBE are single points on those structures. optB88-vdW is close kin to rev-vdW-DF2, so their agreement shows little. RPBE has no dispersion, so it binds large fragments too weakly, to the slab and to each other. A star marks what is adsorbed. Energies are electronic, with no zero-point energy unless they say so. PET-MAD ran with D3 dispersion. The slab is Al32Ir32, with its lowest 32 atoms held, in a cell of 1.02 nm² by 25 Å, with a dipole correction. Its k-mesh is 2×2 shifted for structures and 3×3 for energies, which are extrapolated from a Gaussian smearing of 0.2 eV. Each energy had a search for lower electronic states. rev-vdW-DF2's also tested for a magnet, and the other methods have spin only where it found one. In a bond or a structure the slab's atoms are marked (s) and the layer's (l), and z is from the slab's highest atom under the layer alone. Atoms count as bonded within 1.22 times the sum of their covalent radii plus 0.1 Å, and hollows of different stacking aren't told apart. Wavenumbers are with the slab held still, so by the reduced mass the stretch of a bond to one of its atoms is too low, by up to about half where that atom is much the lighter. The layer is held still too, so the stretch of a heavy atom's bond to one of its light atoms can be several times too low. The layer serves as the surface. Its atoms stay near their places in the lowest arrangement found in which all touch the slab, and none of the slab's moves by over about 1.8 Å. Each energy is taken against that layer alone. Whatever the equation names is added to the whole layer. Whether such a layer would form, or last at a process's temperature, isn't tested here.", "the_layer_alone_in_rev-vdW-DF2": {"copies_by_their_bonds": {"Al to 2 Al and 2 Ir": 4}}, "known_errors": ["Against 9 binding energies of H, O and small molecules on Ru, Rh and Ir, derived from measurements, the mean absolute error was 0.33 eV (29% of the mean size) in rev-vdW-DF2, 0.49 (43%) in r²SCAN+rVV10, 0.33 (29%) in optB88-vdW and 0.29 (25%) in RPBE. In rev-vdW-DF2, all of them were too strong. RPBE's error is mostly that of NH₃ and two alkanes, which it binds too weakly or not at all. In rev-vdW-DF2, 7 differences between them of over 0.2 eV (0.61 on average) were 25% off, and 100% had the right sign. So rev-vdW-DF2 missed our pass mark (0.2 eV and 25%, with differences under 50% off and 85% right in sign). Trends between faces are barely tested. No measured case had a halogen, a precursor or a large ligand, or was on Mo or a compound.", "That check is of clean faces. Among spectators only two values were checked, water's binding among O on Ru and CO's barrier to burning among O on Rh (with 0.44 of a layer, against the measured 0.5), and the mean absolute error was 0.18 eV (20% of the mean size) in rev-vdW-DF2, 0.33 (37%) in r²SCAN+rVV10, 0.18 (21%) in optB88-vdW and 0.27 (30%) in RPBE. These are too few for a pass.", "A lower arrangement may exist. A fragment that is no step's reactant has seldom had such a start.", "Of 161 random states and tops on covered faces, a search twice as long from another seed found one lower by over 0.1 eV for 29 (18%), by 1.12 eV at most, and only a higher one for 25. It found one for 1 of the 2 that had none.", "In 14 random cases with no spin in the narrower cells, VASP's r²SCAN+rVV10 gave the saddles' heights over their two ends within 0.008 eV of this program's on average (1.0% of their mean size), and 0.04 eV at worst."], "search": "The learned potential PET-MAD relaxed 32 starts, and then 16 changes to the lowest. Another learned potential relaxed the lowest again, with more starts. DFT relaxed 2 of the proposed structures.", "reaction": "CH3(g) → CH3*", "its_energy_eV": {"covered": {"rev-vdW-DF2": -2.94, "r²SCAN+rVV10": -2.97, "optB88-vdW": -2.94, "RPBE": -2.73, "range": "0.24 eV, 8% of their mean size (0.03 eV without RPBE)", "signs": "agree"}, "clean": {"rev-vdW-DF2": -2.04, "r²SCAN+rVV10": -1.93, "optB88-vdW": -1.99, "RPBE": -1.58}}, "rise_from_the_clean_face_eV": {"rev-vdW-DF2": -0.9, "r²SCAN+rVV10": -1.04, "optB88-vdW": -0.94, "RPBE": -1.16, "range": "0.26 eV, 26% of their mean size (0.14 eV without RPBE)", "signs": "agree"}, "in_rev-vdW-DF2": {"bonded": "C to 1 Al", "bonded_on_the_clean_face": "C to 1 Ir", "bonds_to_the_slab_Å": {"C1–Al(l)": [1.96]}, "own_bonds_Å": {"C1–H2": 1.1, "C1–H3": 1.1, "C1–H4": 1.1}, "bader_charge_e": -0.72, "bader_charges_e": {"C1": -0.74, "H2": 0.01, "H3": -0.0, "H4": 0.0}, "work_function_eV": {"the_layer_alone": 4.16, "with_it": 4.16}, "structure_Å": "C1 0.00 0.00 3.70; H2 -0.36 -0.95 4.12; H3 -0.66 0.80 4.07; H4 1.01 0.20 4.09; Al(l) 0.00 -0.02 1.74"}, "run_times": ["a search for a fragment's layers with the learned potential PET-MAD (84 atoms): 885 s on 16 vCPUs (AMD EPYC).", "anneals by molecular dynamics, and relaxations with a learned potential, and not DFT (68 atoms): 103 s on one shared H100.", "relaxations with a learned potential, and not DFT, 2 runs (68 to 72 atoms): 1 to 6 s each on one shared H100.", "rev-vdW-DF2 relaxation of a slab in our DFT code, 6 runs (68 to 72 atoms): 38 to 283 s each on 16 vCPUs (AMD EPYC, Intel Xeon).", "rev-vdW-DF2 single point on a slab in our DFT code, with a search for lower electronic states, 4 runs (68 to 72 atoms): 30 to 370 s each on 16 vCPUs (AMD EPYC, Intel Xeon).", "a search for a fragment's poses with the learned potential PET-MAD (72 atoms): 66 s on 16 vCPUs (Intel Xeon).", "r²SCAN+rVV10 single point on a slab in our DFT code, with a search for lower electronic states, 2 runs (68 to 72 atoms): 124 to 133 s each on 16 vCPUs (AMD EPYC, Intel Xeon).", "optB88-vdW single point on a slab in our DFT code, with a search for lower electronic states, 2 runs (68 to 72 atoms): 75 to 79 s each on 16 vCPUs (Intel Xeon).", "RPBE single point on a slab in our DFT code, with a search for lower electronic states, 2 runs (68 to 72 atoms): 22 to 32 s each on 16 vCPUs (AMD EPYC).", "rev-vdW-DF2 force constants of an adsorbate by finite differences in our DFT code (72 atoms): 245 s on 16 vCPUs (AMD EPYC)."]}